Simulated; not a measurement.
{"formula": "Ta3Ru", "space_group": "Cmcm", "property": "electric field gradients and quadrupole couplings", "method": {"name": "r²SCAN", "program": "dft", "known_error": "In our tests on 74 crystals, 83 quadrupole couplings of various elements lay typically 10% from the measured ones, and within 25% four times in five, though small ones can be far off."}, "notes": ["The gradients are for atoms at rest. Vzz is the tensor's principal value of largest size. A coupling is the size of eQVzz/h, for the isotope's tabulated quadrupole moment Q (Stone, IAEA, INDC(NDS)-0833, 2021). A site's number counts its element's sites in the structure's order.", "Spin–orbit coupling is left out, which can move the gradients at and beside Ta. In our tests it moved some heavy elements' by next to nothing, and Bi's in Bi₂Se₃ by over half."], "caution": "Some of these results are doubtful; see the notes after them.", "values": {"sites": {"Ta1": {"Vzz_1e21_V_per_m2": 7.81, "asymmetry": 0.08, "isotope": "181Ta", "quadrupole_coupling_size_MHz": 599, "highest_NQR_line_MHz": 128}, "Ta2": {"Vzz_1e21_V_per_m2": -2.92, "asymmetry": 0.7, "isotope": "181Ta", "quadrupole_coupling_size_MHz": 224, "highest_NQR_line_MHz": 45.5}, "Ru": {"Vzz_1e21_V_per_m2": -4.51, "asymmetry": 0.08, "Vzz_axis": "along a", "isotope": "101Ru", "quadrupole_coupling_size_MHz": 50.1, "highest_NQR_line_MHz": 15.0}}}, "structure": {"cell": {"a": 6.477, "b": 9.064, "c": 4.553}, "sites": [["Ta", "4c", 0, 0.1224, 0.25], ["Ta", "8g", 0.2462, 0.3754, 0.25], ["Ru", "4c", 0, 0.6254, 0.25]], "relaxed_in": "r²SCAN", "starting_structure": "a calculated one from the Alexandria database"}, "ground_state": {"method": "r²SCAN", "program": "dft", "energy_above_hull_meV_per_atom": 38, "magnetic_order": "none"}, "notes_on_the_results": {"notes": ["By Löwdin's projections, Ru's d orbitals hold 7.26 electrons, and dxy + dx²−y² − (dxz + dyz)/2 − dz² is −0.02, with z along the axis of Vzz. These counts move charge from anions to cations, so they compare only between sites with like neighbours, and to about 0.03 electron. A positive imbalance makes Vzz more positive, but uneven p orbitals, which aren't counted, often outweigh it.", "At Ta1 and Ta2, a coarser mesh of k-points may change the gradient by up to a quarter, or by 0.04 × 10²¹ V/m² where it is small.", "The remaining notes are on the crystal's structure and ground state.", "The crystal lies 38 meV per atom above another structure of this formula, one from Alexandria in space group P4/mmm."]}, "run_times": {"this_property": ["r²SCAN single point with electric field gradients, 2 runs (8 atoms): 11 s (1,400 k-points) and 17 s (3,042 k-points) on 16 vCPUs (Intel Xeon).", "r²SCAN single point (8 atoms, 672 k-points): 44 s on 4 vCPUs (Intel Xeon).", "Together these used 10 vCPU-minutes."]}}